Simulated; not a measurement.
{"material": "BiClTe on In₂Se₃-oct", "family": "stacked monolayers of unlike semiconductors", "design": {"first": "In2Se3-oct", "second": "BiClTe"}, "what": "The band offsets of one monolayer on another. The barrier for an electron is the second sheet's conduction edge less the first's, and for a hole the first's valence edge less the second's. Where a sheet's two faces are of different elements, the one named last faces the other sheet. A polar sheet's free structure may be given either way up. No sheet's stability was tested. Structures are Cartesian, in Å.", "method": "The programs are VASP 6.6.1 (our patched build r9) and our DFT code, both without spin polarisation. Each free sheet is relaxed in r²SCAN+rVV10 in VASP, within its structure type, after a rough relaxation in PBEsol. Its band edges against the vacuum are from HSE06 in VASP, plus a shift by spin–orbit coupling. Its r²SCAN edges, which are given for comparison, are also VASP's, without the coupling. For In₂Se₃-oct, the spin–orbit shift is from r²SCAN in VASP. The rise in the vacuum level across In₂Se₃-oct is from HSE06 in VASP, without the coupling. For BiClTe, the spin–orbit shift is the difference between HSE06's bands with and without the coupling, in our DFT code. That sheet's bands are then interpolated onto a finer k-mesh, with the help of r²SCAN's bands with the coupling, also from our DFT code. The rise in the vacuum level across BiClTe is from HSE06 in VASP, plus what the coupling adds to it in our DFT code's HSE06. A slightly strained common cell gives the spacing, the binding and the dipole that joining makes, which is added to the offsets. The stack is relaxed in r²SCAN+rVV10 in VASP, with no dipole correction, and then in our DFT code, with a dipole correction, to forces of 0.03 eV/Å. Its binding and dipole are from single points in r²SCAN+rVV10 in our DFT code, with a dipole correction and without spin–orbit coupling. The common cell stands for a twisted or incommensurate stack, on which the spacing and binding depend. The sheets' mixing of states and screening of each other are left out, as are excitons, and an alloy is one ordered cell. The check against measurements used only VASP, with spin–orbit shifts from r²SCAN, so the steps in our DFT code are untested against measurement.", "check_against_measurements": {"summary": "No barrier for electrons was scored against a measurement in this family. Five between dichalcogenides of Mo, W or Pt were missed by 0.07 eV on average (Baranowski 2017, Li 2021, Catanzaro 2023, Zhao 2024, Zhang 2025). The one that was found for another sheet, from MoS₂ into BN, is converted from two measurements for holes that disagree (Xing 2020, Huberich 2026), and the calculation is 1.3 eV under their mean. The barrier for holes failed its check, mostly through doubtful measurements that it missed by up to 2.8 eV, as from WSe₂ into SnS₂ (Zribi 2019). It was 0.4 to 0.5 eV too small into BN from three dichalcogenides (Ulstrup 2019, Sushko 2020, Magorrian 2022), and 0.4 too large from MoSe₂ into PbI₂ (Xiao 2020). From WS₂ into GaS it is 0.97 eV, against 0.58 for stoichiometric GaS and 0.92 for a sulphur-poor film (Lu 2021). The least change below is a guess from those misses. No binding energy was checked.", "properties": {"barrier for electrons": {"bar": "unchecked", "least_change_taken_as_resolved": "0.6 eV"}}, "failed": {"barrier for holes": "an error in a change of 1.12 eV, against a bar of 0.35 and 1.07 for predicting no change, mostly through three doubtful measurements among nine"}}, "first": {"name": "In2Se3-oct", "formula": "In2Se3", "structure_type": "the polar α form, whose octahedral In is nearer the other sheet for oct, and whose tetrahedral In for tet", "edges_against_the_facing_vacuum_eV": {"r2SCAN": {"valence": -6.705, "conduction": -5.499}, "HSE06": {"valence": -6.989, "conduction": -5.432}, "HSE06_with_spin_orbit_shift": {"valence": -6.934, "conduction": -5.43}}, "edges_in_this_cell's_zone": ["Γ", "Γ"], "gap_eV": 1.504, "least_direct_gap_eV": 1.504, "vacuum_rise_from_far_to_facing_side_eV": 1.433, "before_relaxing": {"symbols": ["Se", "In", "Se", "In", "Se"], "cell": [[4.0348, 0.0, 0.0], [-2.0174, 3.494239, 0.0], [0.0, 0.0, 20.217328]], "positions": [[0.0, 0.0, 7.0], [0.0, 2.329493, 8.199109], [0.0, 2.329493, 10.819109], [2.0174, 1.164746, 12.018218], [0.0, 0.0, 13.217328]]}, "relaxed": {"symbols": ["Se", "In", "Se", "In", "Se"], "cell": [[4.032916, 0.0, 0.0], [-2.016458, 3.492607, 0.0], [0.0, 0.0, 20.744168]], "positions": [[0.0, 0.0, 7.0], [-0.0, 2.328405, 8.237844], [-0.0, 2.328405, 10.748834], [2.016458, 1.164202, 12.42927], [0.0, 0.0, 13.744168]]}}, "second": {"name": "BiClTe", "formula": "BiTeCl", "structure_type": "octahedra, like CdI₂", "edges_against_the_facing_vacuum_eV": {"r2SCAN": {"valence": -6.131, "conduction": -3.958}, "HSE06": {"valence": -6.347, "conduction": -3.876}, "HSE06_with_spin_orbit_shift": {"valence": -5.883, "conduction": -4.546}}, "edges_in_this_cell's_zone": ["Γ", "Γ"], "gap_eV": 1.337, "least_direct_gap_eV": 1.337, "vacuum_rise_from_far_to_facing_side_eV": -1.3, "before_relaxing": {"symbols": ["Cl", "Bi", "Te"], "cell": [[3.7752, 0.0, 0.0], [-1.8876, 3.269419, 0.0], [0.0, 0.0, 17.550974]], "positions": [[0.0, 2.179613, 7.0], [0.0, 0.0, 8.489593], [1.8876, 1.089806, 10.550974]]}, "relaxed": {"symbols": ["Cl", "Bi", "Te"], "cell": [[4.247868, 0.0, 0.0], [-2.123934, 3.678762, 0.0], [0.0, 0.0, 17.38931]], "positions": [[-0.0, 2.452508, 7.0], [-0.0, 0.0, 8.623537], [2.123934, 1.226254, 10.38931]]}}, "alignment": "type II, with electrons in In₂Se₃-oct and holes in BiClTe, 0.62 eV apart", "barriers_from_first_into_second_eV": {"electron": 0.717, "hole": -0.884}, "stack": {"principal_strains": [[0.006, 0.006], [-0.0059, -0.0059]], "spacing_A": 3.498, "rigid_binding_meV_per_A2": 12.61, "rise_of_second_sheet_by_the_dipole_eV": -0.167, "before_relaxing": {"symbols": ["Se", "In", "Se", "In", "Se", "Se", "In", "Se", "In", "Se", "Se", "In", "Se", "In", "Se", "Se", "In", "Se", "In", "Se", "Se", "In", "Se", "In", "Se", "Se", "In", "Se", "In", "Se", "Se", "In", "Se", "In", "Se", "Se", "In", "Se", "In", "Se", "Se", "In", "Se", "In", "Se", "Se", "In", "Se", "In", "Se", "Se", "In", "Se", "In", "Se", "Se", "In", "Se", "In", "Se", "Se", "In", "Se", "In", "Se", "Cl", "Bi", "Te", "Cl", "Bi", "Te", "Cl", "Bi", "Te", "Cl", "Bi", "Te", "Cl", "Bi", "Te", "Cl", "Bi", "Te", "Cl", "Bi", "Te", "Cl", "Bi", "Te", "Cl", "Bi", "Te", "Cl", "Bi", "Te", "Cl", "Bi", "Te", "Cl", "Bi", "Te"], "cell": [[14.628225, 0.0, 0.0], [-7.31411, 12.668414, 0.0], [0.0, 0.0, 27.562478]], "positions": [[-3.375742, 11.693921, 7.0], [-1.68787, 10.069765, 8.237844], [-1.68787, 10.069765, 10.748834], [-3.938367, 9.420103, 12.42927], [-3.375742, 11.693921, 13.744168], [0.562626, 10.719428, 7.0], [2.250498, 9.095272, 8.237844], [2.250498, 9.095272, 10.748834], [1e-06, 8.44561, 12.42927], [0.562626, 10.719428, 13.744168], [4.500994, 9.744934, 7.0], [6.188866, 8.120778, 8.237844], [6.188866, 8.120778, 10.748834], [3.938369, 7.471116, 12.42927], [4.500994, 9.744934, 13.744168], [8.439362, 8.770441, 7.0], [10.127234, 7.146285, 8.237844], [10.127234, 7.146285, 10.748834], [7.876737, 6.496623, 12.42927], [8.439362, 8.770441, 13.744168], [-2.250495, 7.795947, 7.0], [-0.562623, 6.171791, 8.237844], [-0.562623, 6.171791, 10.748834], [-2.81312, 5.52213, 12.42927], [-2.250495, 7.795947, 13.744168], [1.687873, 6.821454, 7.0], [3.375745, 5.197298, 8.237844], [3.375745, 5.197298, 10.748834], [1.125248, 4.547636, 12.42927], [1.687873, 6.821454, 13.744168], [5.626241, 5.846961, 7.0], [7.314113, 4.222805, 8.237844], [7.314113, 4.222805, 10.748834], [5.063616, 3.573143, 12.42927], [5.626241, 5.846961, 13.744168], [9.564609, 4.872467, 7.0], [11.252481, 3.248311, 8.237844], [11.252481, 3.248311, 10.748834], [9.001984, 2.598649, 12.42927], [9.564609, 4.872467, 13.744168], [-1.125247, 3.897974, 7.0], [0.562625, 2.273818, 8.237844], [0.562625, 2.273818, 10.748834], [12.940352, 1.624156, 12.42927], [-1.125247, 3.897974, 13.744168], [2.813121, 2.92348, 7.0], [4.500993, 1.299324, 8.237844], [4.500993, 1.299324, 10.748834], [2.250496, 0.649663, 12.42927], [2.813121, 2.92348, 13.744168], [6.751489, 1.948987, 7.0], [8.439361, 0.324831, 8.237844], [8.439361, 0.324831, 10.748834], [-1.125246, 12.343584, 12.42927], [6.751489, 1.948987, 13.744168], [10.689857, 0.974493, 7.0], [5.063618, 12.018752, 8.237844], [5.063618, 12.018752, 10.748834], [2.813122, 11.36909, 12.42927], [10.689857, 0.974493, 13.744168], [0.0, 0.0, 7.0], [-5.626238, 11.044259, 8.237844], [-5.626238, 11.044259, 10.748834], [6.75149, 10.394597, 12.42927], [0.0, 0.0, 13.744168], [10.06215, 0.17, 20.562478], [11.281169, 2.281402, 18.938941], [8.843131, 2.281402, 17.173168], [6.405094, 6.504207, 20.562478], [7.624114, 8.61561, 18.938941], [5.186076, 8.61561, 17.173168], [6.405094, 2.281402, 20.562478], [7.624113, 4.392805, 18.938941], [5.186075, 4.392805, 17.173168], [-0.909017, 10.727012, 20.562478], [7.624112, 0.17, 18.938941], [5.186075, 0.17, 17.173168], [2.748039, 8.61561, 20.562478], [3.967058, 10.727012, 18.938941], [1.52902, 10.727012, 17.173168], [2.748038, 4.392805, 20.562478], [3.967057, 6.504207, 18.938941], [1.52902, 6.504207, 17.173168], [2.748037, 0.17, 20.562478], [3.967056, 2.281402, 18.938941], [1.529019, 2.281402, 17.173168], [-0.909018, 6.504207, 20.562478], [0.310001, 8.61561, 18.938941], [-2.128036, 8.61561, 17.173168], [-0.909018, 2.281402, 20.562478], [0.310001, 4.392805, 18.938941], [-2.128037, 4.392805, 17.173168], [6.405095, 10.727012, 20.562478], [0.31, 0.17, 18.938941], [12.500187, 0.17, 17.173168], [-4.566074, 8.61561, 20.562478], [-3.347055, 10.727012, 18.938941], [-5.785092, 10.727012, 17.173168], [10.06215, 4.392805, 20.562478], [-3.347055, 6.504207, 18.938941], [8.843132, 6.504207, 17.173168]]}, "relaxed": {"symbols": ["Se", "In", "Se", "In", "Se", "Se", "In", "Se", "In", "Se", "Se", "In", "Se", "In", "Se", "Se", "In", "Se", "In", "Se", "Se", "In", "Se", "In", "Se", "Se", "In", "Se", "In", "Se", "Se", "In", "Se", "In", "Se", "Se", "In", "Se", "In", "Se", "Se", "In", "Se", "In", "Se", "Se", "In", "Se", "In", "Se", "Se", "In", "Se", "In", "Se", "Se", "In", "Se", "In", "Se", "Se", "In", "Se", "In", "Se", "Cl", "Bi", "Te", "Cl", "Bi", "Te", "Cl", "Bi", "Te", "Cl", "Bi", "Te", "Cl", "Bi", "Te", "Cl", "Bi", "Te", "Cl", "Bi", "Te", "Cl", "Bi", "Te", "Cl", "Bi", "Te", "Cl", "Bi", "Te", "Cl", "Bi", "Te", "Cl", "Bi", "Te"], "cell": [[14.628225, 0.0, 0.0], [-7.31411, 12.668414, 0.0], [0.0, 0.0, 27.701253]], "positions": [[-3.393959, 11.675528, 7.03616], [-1.701023, 10.040758, 8.236028], [-1.71224, 10.059774, 10.745433], [-3.954466, 9.388432, 12.438124], [-3.39255, 11.651926, 13.757345], [0.548042, 10.712075, 7.019521], [2.243723, 9.078345, 8.218252], [2.245637, 9.094241, 10.726517], [-0.019088, 8.426943, 12.359101], [0.522592, 10.686399, 13.706993], [4.505114, 9.737136, 7.023541], [6.177606, 8.109495, 8.260569], [6.199623, 8.112715, 10.771963], [3.944063, 7.481039, 12.394351], [4.468012, 9.754221, 13.730719], [8.431479, 8.752838, 7.038935], [10.114385, 7.125344, 8.259818], [10.11672, 7.118117, 10.771567], [7.885732, 6.478667, 12.470134], [8.428245, 8.753297, 13.768224], [-2.271576, 7.770016, 7.012241], [-0.565688, 6.147895, 8.212723], [-0.569798, 6.141071, 10.720408], [-2.812592, 5.473945, 12.419463], [-2.248705, 7.746249, 13.699839], [1.689522, 6.799989, 6.997539], [3.370564, 5.1762, 8.234977], [3.392321, 5.182264, 10.744465], [1.146098, 4.530206, 12.384996], [1.685624, 6.823344, 13.667449], [5.634845, 5.828868, 7.040586], [7.305359, 4.20263, 8.285308], [7.31821, 4.206005, 10.799419], [5.078631, 3.575427, 12.462193], [5.617944, 5.870279, 13.744904], [9.554621, 4.843716, 7.053195], [11.254813, 3.22749, 8.269256], [11.241756, 3.213397, 10.781721], [8.990649, 2.57766, 12.487991], [9.578237, 4.846263, 13.770378], [-1.130702, 3.858691, 7.022437], [0.566493, 2.24708, 8.254013], [0.56426, 2.242974, 10.765041], [12.940168, 1.596421, 12.455929], [-1.086472, 3.876447, 13.716657], [2.816623, 2.892418, 7.030584], [4.493477, 1.268002, 8.273648], [4.494795, 1.289966, 10.786542], [2.252508, 0.636264, 12.464371], [2.828856, 2.927959, 13.740712], [6.744089, 1.931315, 7.058793], [8.434684, 0.301539, 8.270325], [8.421788, 0.320611, 10.782957], [-1.154398, 12.337426, 12.448932], [6.734854, 1.931442, 13.780616], [10.683596, 0.9541, 7.048336], [5.063879, 12.003183, 8.267278], [5.058806, 12.004651, 10.7796], [2.784544, 11.37027, 12.429911], [10.684264, 0.954339, 13.768535], [-0.002857, -0.026555, 7.036992], [-5.636551, 11.020204, 8.272785], [-5.635409, 11.028493, 10.785226], [6.745767, 10.387702, 12.465185], [0.005979, -0.010081, 13.774323], [10.069951, 0.210684, 20.620072], [11.274327, 2.304374, 18.96934], [8.863547, 2.308306, 17.153913], [6.470455, 6.504215, 20.623396], [7.652419, 8.648172, 19.000883], [5.196102, 8.617351, 17.255092], [6.426458, 2.332443, 20.590769], [7.637934, 4.421491, 18.930726], [5.155322, 4.419726, 17.206351], [-0.899434, 10.838833, 20.657075], [7.641201, 0.220167, 18.968191], [5.193255, 0.204007, 17.204932], [2.810813, 8.638966, 20.685738], [3.999502, 10.747264, 19.031675], [1.563832, 10.717044, 17.274202], [2.759359, 4.384752, 20.663963], [3.993449, 6.513932, 19.049945], [1.517273, 6.536523, 17.337001], [2.737488, 0.223441, 20.650947], [3.965796, 2.310403, 18.99048], [1.494988, 2.326765, 17.248943], [-0.939164, 6.534232, 20.690337], [0.326501, 8.661699, 19.104675], [-2.08336, 8.673908, 17.296907], [-0.956831, 2.2703, 20.65262], [0.292719, 4.410869, 19.073207], [-2.118337, 4.459496, 17.256432], [6.44447, 10.742352, 20.659404], [0.307077, 0.193426, 19.010884], [12.512219, 0.176905, 17.214742], [-4.559218, 8.684673, 20.654565], [-3.338974, 10.79189, 19.022611], [-5.765896, 10.770884, 17.220701], [10.036592, 4.406387, 20.602757], [-3.351425, 6.55165, 19.029266], [8.871444, 6.567271, 17.195624]]}}, "run_times": ["HSE06 bands of a free sheet in our DFT code, on 12×12 k-points (3 atoms): 20 s on 16 vCPUs (Intel Xeon).", "HSE06 bands of a free sheet with spin–orbit coupling in our DFT code, on 12×12 k-points (3 atoms): 348 s on 16 vCPUs (Intel Xeon).", "r²SCAN bands of a free sheet with spin–orbit coupling in our DFT code, on 24×24 k-points (3 atoms): 67 s on 16 vCPUs (AMD EPYC).", "relaxation in r²SCAN+rVV10, in our DFT code (101 atoms): 300 s on 16 vCPUs (Intel Xeon).", "single point in r²SCAN+rVV10, in our DFT code, 3 runs (36 to 101 atoms): 20 to 80 s each on 16 vCPUs (AMD EPYC)."]}